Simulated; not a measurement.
{"formula": "Zn4Ga", "space_group": "C2/m", "property": "optical response and colour of a metal", "method": {"name": "r²SCAN", "program": "dft", "known_error": "In our tests on 21 metals, its reflectance near 633 nm missed the measured one by 4 percentage points in the median, but by 19 to 28 in copper, TiN and AuAl₂, and in an earlier test by 38 in VN."}, "notes": ["The spectrum is that of independent particles, without local fields or spin–orbit coupling. The free electrons' damping isn't calculated, but taken as 0.1 eV. The transitions between bands are smeared by 0.1 eV, and their lifetimes, which would smooth peaks and dips, are left out.", "A reflectance is a flat surface's at normal incidence, and the colour is that of its mirror reflection in daylight. They and ε are means over polarisations. The film is free-standing and has that mean ε, and the sunlight is AM1.5G. The sphere is far smaller than the wavelength, and a value for a range is a mean over photon energy.", "The lowest plasmon is taken as the first energy at which ε₁ rises through zero with an ε₂ under 2, or under 5 if that zero is sharp. The strongest peak of energy loss can lie far higher. Over 8 eV ε₁ often grazes zero, so the plasmon can be many eV wide, and another zero could have counted. Its energy hasn't been tested against measurement."], "structure": {"cell": {"a": 8.193, "b": 3.765, "c": 5.981, "beta": 123.69}, "sites": [["Zn", "4i", 0.193, 0, 0.7891], ["Zn", "4i", 0.3956, 0, 0.5925], ["Ga", "2a", 0, 0, 0]], "relaxed_in": "r²SCAN", "starting_structure": "a calculated one from the Alexandria database"}, "values": {"unscreened_plasma_energy_of_free_electrons_eV": 9.27, "least_unscreened_plasma_energy_over_polarisations_eV": 6.93, "polarisation_of_plasmon_and_onset": "in the direction in which the crystal conducts best", "lowest_plasmon_eV": 12.49, "interband_onset_eV": null, "reflectance_percent": {"450 nm": 79, "550 nm": 77, "633 nm": 77, "650 nm": 77}, "permittivity_at_633_nm": {"ε1": -19, "ε2": 36}, "interband_ε2": {"0.5 eV": 70, "0.75 eV": 28, "1 eV": 20, "1.25 eV": 22, "1.5 eV": 28, "2 eV": 34, "3 eV": 16, "5 eV": 2.0}, "plasmonic_quality_−ε1/ε2_at_633_nm": 0.52, "colour_CIELAB": {"L*": 90, "a*": 1, "b*": -1, "C*": 1}, "sunlight_absorbed_by_an_opaque_piece_percent": 21, "daylight_through_a_10_nm_film_percent": 10, "width_of_hyperbolic_range_eV": 0.0, "absorption_of_a_small_sphere_in_water_um2_per_um3": {"400 to 700 nm": 5.7, "700 to 1350 nm": 2.5}, "mean_interband_ε2_from_800_to_2500_nm": 29}, "ground_state": {"method": "r²SCAN", "program": "dft", "energy_above_hull_meV_per_atom": 47, "magnetic_order": "none"}, "notes_on_the_results": {"notes": ["The free electrons' plasma energy is 9.27 eV (10.6 at 56° from c, 9.9 along b and 6.9 at 22° from a). The plasmon is given for light polarised in the direction in which the crystal conducts best. With the transitions between bands, the lowest plasmon lies at 12.49 eV, where that polarisation's ε₁ rises through zero and ε₂, with the free electrons' part, is 0.55.", "Up to 8 eV, the mean ε₂ of the transitions between bands has a local peak of 37 at 1.9 eV. For light polarised in the direction in which the crystal conducts best, the ε₂ of the transitions between bands is already over 1 at 0.3 eV, the lowest energy that is looked at, so no onset is given. A clear window, in which it stays under 1 just above the plasmon, is looked for only where the plasmon lies under 5 eV.", "At 633 nm, by axis, ε is −33 + 20i at 59° from c, −32 + 34i along b and 9.3 + 55i at 25° from a. Depending on the polarisation, the reflectance runs from 67 to 85%, a contrast of 18 points.", "Between 0.5 and 5 eV, a small sphere of it in water absorbs with its most prominent peak at 1.17 eV, where its cross-section for each volume is 3.7 μm² per μm³ and ε is −2.4 + 13i for the polarisation that absorbs most. By 5 eV that cross-section has risen further, to 50. The sphere's plasmon needs ε₁ near −3.5 and a small ε₂.", "From 1.20 eV to 2.14 eV, ε₁ is negative for one polarisation and positive for another. But to count as hyperbolic it has to be larger in size than ε₂ in both, and no such range is 0.05 eV wide. Within that stretch it comes nearest at 1.56 eV, where ε is −50 + 31i at 57° from c and 26 + 27i at 23° from a."]}, "run_times": {"this_property": ["r²SCAN single point with independent-particle optics (5 atoms, 864 k-points, 432-point k-mesh for the optics, 56 bands, k·p interpolation between the k-points): 67 s on 4 vCPUs (AMD EPYC)."]}}